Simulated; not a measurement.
{"formula": "C6H8N10S2Zn", "space_group": "P-1", "property": "effective masses", "method": {"name": "r²SCAN+rVV10 without spin–orbit coupling or phonons, as the bare bands' conductivity masses, averaged over each edge's carriers at 300 K", "program": "The DFT code and BoltzTraP2 26.3.1"}, "notes": ["A carrier's mass is the harmonic mean over directions.", "The distance to the next band is the least at one k-point, among the states within 0.1 eV of the edge.", "Values are capped at 50 mₑ. A heavier mass is only rough, and the interpolation's noise can make it far too light.", "Coordinates of k are in the reciprocal axes of the conventional cell.", "The remaining notes are on the crystal's structure and ground state.", "r²SCAN makes azides too stable beside N₂. So an azide can seem stable though the real one would release energy by giving off N₂.", "In a crystal of molecules, the gap in r²SCAN+rVV10 was typically 35 to 45% narrower than by G₀W₀ in our tests."], "caution": "Some of these results are doubtful; see the notes after them.", "structure": {"cell": {"a": 7.843, "b": 8.174, "c": 9.951, "alpha": 95.28, "beta": 99.31, "gamma": 98.97}, "sites": [["Zn", "2i", 0.2174, 0.2946, 0.2818], ["C", "2i", 0.0904, 0.6979, 0.9326], ["C", "2i", 0.1051, 0.9472, 0.8547], ["C", "2i", 0.1665, 0.6224, 0.4053], ["C", "2i", 0.1978, 0.7415, 0.5139], ["C", "2i", 0.2349, 0.7771, 0.0209], ["C", "2i", 0.2889, 0.4765, 0.5631], ["N", "2i", 0.0152, 0.7926, 0.8395], ["N", "2i", 0.0678, 0.0627, 0.7733], ["N", "2i", 0.2168, 0.4723, 0.4319], ["N", "2i", 0.2894, 0.1002, 0.3645], ["N", "2i", 0.3152, 0.3596, 0.9234], ["N", "2i", 0.3293, 0.3898, 0.0409], ["N", "2i", 0.346, 0.3485, 0.6186], ["N", "2i", 0.3468, 0.4264, 0.1615], ["N", "2i", 0.3989, 0.0234, 0.334], ["N", "2i", 0.4973, 0.0532, 0.6921], ["H", "2i", 0.0515, 0.9604, 0.2893], ["H", "2i", 0.0338, 0.5676, 0.9257], ["H", "2i", 0.1369, 0.1802, 0.7981], ["H", "2i", 0.1086, 0.6358, 0.3013], ["H", "2i", 0.175, 0.8685, 0.5186], ["H", "2i", 0.318, 0.7288, 0.0995], ["H", "2i", 0.3485, 0.2425, 0.5578], ["H", "2i", 0.4116, 0.3653, 0.7163], ["S", "2i", 0.2974, 0.6671, 0.6585], ["S", "2i", 0.2834, 0.9821, 0.9884]], "relaxed_in": "r²SCAN+rVV10", "starting_structure": "a measured one from the Crystallography Open Database"}, "values": {"electron_mass_mₑ": 7.9, "electron_masses_by_direction_mₑ": {"at 14° from the normal to the bc plane": 4.2, "at 16° from [011]": 9.3, "at 20° from [01−1]": 26}, "electron_density_of_states_mass_mₑ": 7.8, "effective_density_of_conduction_states_at_300_K_per_cm3": 5.5e+20, "conduction_bottom_at": "Γ", "distance_to_the_next_conduction_band_eV": 0.04, "hole_mass_mₑ": 13, "hole_masses_by_direction_mₑ": {"at 11° from [1−11]": 5.6, "at 19° from a": 26, "at 20° from [011]": "over 50"}, "hole_density_of_states_mass_mₑ": 12, "effective_density_of_valence_states_at_300_K_per_cm3": 1e+21, "valence_top_at": "zone-boundary point k = (0, 0.5, 0)", "distance_to_the_next_valence_band_eV": 0.0}, "ground_state": {"method": "r²SCAN+rVV10", "program": "dft", "energy_above_hull_meV_per_atom": 295, "magnetic_order": "none"}, "notes_on_the_results": {"notes": ["Holes, whose edge lies at the zone-boundary point k = (0, 0.5, 0): 5.56 mₑ at 11° from [1−11], 26.1 at 19° from a and 66 at 20° from [011], with a harmonic mean of 12.9. Their density-of-states mass, with all bands and valleys, is 11.8 mₑ. At the edge's own wavevector, the next band lies 0.18 eV lower. Among the states within 0.1 eV of the edge, that vertical distance falls to zero.", "A check of the slopes at some points suggests that the interpolation makes the electrons about 9% too heavy.", "The remaining notes are on the crystal's structure and ground state.", "Its volume ends 7% smaller than in the measured structure from which it began. The calculation leaves out thermal and zero-point expansion."], "on_the_method": {"known_error": "We have no test on crystals of molecules or on bands as narrow as its electrons' and holes', whose masses depend strongly on the functional, and whose real carriers often hop as small polarons."}}, "run_times": {"this_property": ["r²SCAN+rVV10 single point with band energies, 6 runs (54 atoms, 18 k-points): from 15 s (bands at 2 k-points) to 2.1 min (bands at 320 k-points) on 16 vCPUs, summing to 6.0 min.", "BoltzTraP2, band interpolation and Boltzmann transport (54 atoms, 9 bands, 548 irreducible k-points): 9 s on 4 vCPUs (AMD EPYC).", "Together these used 96 vCPU-minutes."]}}